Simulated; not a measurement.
{"formula": "TlZn2PuCl8", "space_group": "R-3", "property": "electric field gradients and quadrupole couplings", "method": {"name": "r²SCAN+U (U = 1 eV on Pu)", "program": "dft", "known_error": "In our tests on 74 crystals, none a known magnet or with a U, 83 quadrupole couplings lay typically 10% from the measured ones, but small ones can be far off, and in four salts with nearly degenerate d orbitals Fe's Mössbauer splittings were mostly 1.6 to 3 times too large."}, "notes": ["The gradients are for atoms at rest. Vzz is the tensor's principal value of largest size. A coupling is the size of eQVzz/h, for the isotope's tabulated quadrupole moment Q (Stone, IAEA, INDC(NDS)-0833, 2021). A site's number counts its element's sites in the structure's order.", "Spin–orbit coupling is left out, which can move the gradients at and beside Tl and Pu. In our tests it moved some heavy elements' by next to nothing, and Bi's in Bi₂Se₃ by over half.", "We haven't compared a gradient at Tl with measurement, so the known error doesn't cover it.", "The gradients are those of the magnetic state, whose order, uneven filling of the orbitals or slight distortion can give a site a gradient or an asymmetry that the structure's symmetry forbids. Where it makes a site's atoms differ, the largest is given. An NQR line leaves out the hyperfine field of that order, which would split it.", "The remaining notes are on the crystal's structure and ground state.", "With spin–orbit coupling a gap in r²SCAN+U is usually too narrow, so it needn't be nearer the real one than the gap without.", "r²SCAN+U can choose the wrong magnetic order, or give one to a crystal that really has none."], "caution": "The crystal's structure or ground state is in some doubt; see the notes after the results.", "structure": {"cell": {"a": 6.384, "c": 28.17}, "sites": [["Tl", "3a", 0, 0, 0], ["Zn", "6c", 0, 0, 0.2554], ["Pu", "3b", 0, 0, 0.5], ["Cl", "6c", 0, 0, 0.3329], ["Cl", "18f", 0.0074, 0.3251, 0.8915]], "relaxed_in": "r²SCAN+U (U = 1 eV on Pu)", "starting_structure": "a calculated one from the Alexandria database"}, "values": {"sites": {"Tl": {"Vzz_1e21_V_per_m2": 4.02, "asymmetry": 0.05}, "Zn": {"Vzz_1e21_V_per_m2": -4.81, "asymmetry": 0.04, "isotope": "67Zn", "quadrupole_coupling_size_MHz": 14.2, "highest_NQR_line_MHz": 4.25}, "Pu": {"Vzz_1e21_V_per_m2": null}, "Cl1": {"Vzz_1e21_V_per_m2": 12.4, "asymmetry": 0.01, "Vzz_axis": "along c (towards a neighbouring Zn)", "isotope": "35Cl", "quadrupole_coupling_size_MHz": 24.6, "highest_NQR_line_MHz": 12.3}, "Cl2": {"Vzz_1e21_V_per_m2": 9.75, "asymmetry": 0.58, "isotope": "35Cl", "quadrupole_coupling_size_MHz": 19.3, "highest_NQR_line_MHz": 10.2}}}, "ground_state": {"method": "r²SCAN+U", "program": "dft", "energy_above_hull_meV_per_atom": 50, "magnetic_order": "ferromagnetic", "kind_of_order_is_decided_in_this_method": false}, "notes_on_the_results": {"notes": ["In 10²¹ V/m², Vzz comes out as +9.19 (asymmetry 0.57) at Pu. That isn't given as a value, since the f shell may be partly filled, and this calculation can't be relied on for which of its orbitals are filled.", "By Löwdin's projections, Cl1's p orbital along the axis of Vzz holds 1.77 electrons, and the two across it 1.92 each on average; Cl2's p orbital along the axis of Vzz holds 1.77 electrons, and the two across it 1.87 each on average. These counts move charge from anions to cations, so they compare only between sites with like neighbours, and to about 0.03 electron. In our tests an imbalance of under 0.2 electron followed the gradient poorly.", "The remaining notes are on the crystal's structure and ground state.", "The ground state's moments on plutonium are the spins alone, without the orbital moments that spin–orbit coupling brings. The real moments on plutonium, and their order, may be quite different, or they may vanish.", "The magnetic order is undecided, since the lowest states are too close to rank with confidence.", "An order of the f orbitals strains the crystal by up to 0.4% and shifts atoms by up to 0.01 Å, which is averaged out in the structure that is given.", "The electrons with a U may settle in several states, and this is the lowest that a search found in this cell."]}, "run_times": {"this_property": ["r²SCAN+U single point with electric field gradients (12 atoms, 140 k-points, spin-polarised): 76 s on 16 vCPUs (Intel Xeon).", "r²SCAN+U single point (12 atoms, 140 k-points, spin-polarised): 93 s on 16 vCPUs (Intel Xeon).", "Together these used 45 vCPU-minutes."]}}